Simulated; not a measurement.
{"property": "capture of carriers at a defect's level", "host": "crystalline InGaZnO₄, with Ga and Zn ordered in rows", "formula": "InGaZnO4", "space_group": "P2/m", "defect": "Zn on a site of Ga next to Zn on a site of Ga", "symbol": "Zn_Ga–Zn_Ga", "level": "(0/-1)", "series": ["Capture at the levels of Zn_Ga–Zn_Ga in crystalline InGaZnO₄, with Ga and Zn ordered in rows", "Capture at the (0/-1) level of Zn_Ga in crystalline InGaZnO₄, with Ga and Zn ordered in rows, alone and with a neighbouring defect"], "method": "Every value is calculated by DFT, and not measured, in our plane-wave PAW DFT code. Each is under its method's name: the screened hybrid HSE06; DD-r²SCAN, which is r²SCAN with a share of 1/ε∞ = 0.247 of unscreened exact exchange; the middle-range hybrid HISS; or plain r²SCAN, whose gap is too narrow. The cell has 168 sites, on r²SCAN's lattice, with one mean-value k-point and smooth cutoffs centred on 510 eV (HSE06 and HISS) and 540 eV (DD-r²SCAN and r²SCAN). Each charge's start came from a search of many sites, shapes and spins in r²SCAN and HSE06, on an earlier build. HSE06 relaxed those starts. To find two states that a downhill path joins, one charge's structure is then given the other charge and relaxed. Each method relaxed both states at those spins, and followed each along the line through the minima, with closed shells kept unpolarised. Lower electronic states were searched for at both minima's structures, and not at the other points. The points take a looser SCF tolerance than the default, which moved a test's energy by under 0.2 meV. Where the carrier leaves its orbital on the defect, the difference of the two curves is extended as a straight line. Levels have Kumagai and Oba's correction (Phys. Rev. B 89, 195205), and count from that method's own band edges. The ions beyond the cell are added, as a second vibration that a point charge displaces, to the relaxation energies, Huang–Rhys factors, light, barriers and cross-sections. Cross-sections follow Alkauskas, Yan and Van de Walle (Phys. Rev. B 90, 075202), on each method's anharmonic curves. All take HSE06's electron–phonon coupling with the bands within 26 meV of the edge, uncorrected for the cell's charge, and a point charge's Sommerfeld factor at HSE06's harmonic mean mass. That analysis is by our own code. There is no spin–orbit coupling, dispersion term, vibrational entropy or narrowing of the gap by vibrations.", "lab_check": {"result": "This kind missed most of the marks that were set before it was compared with measurements. Only its levels passed. The figures are HSE06's, mostly for Si, Ge and GaN, and no gate oxide or silicon nitride was checked.", "levels": "Passed in HSE06 and DD-r²SCAN, and missed in the other two. 55 of 57 were found, and missed by 0.13 eV on average (10% of the gap), and by up to 0.67. DD-r²SCAN's missed by 0.13, HISS's by 0.18 and r²SCAN's by 0.28. Differences within a host missed by 0.14 eV, which is 90% of their mean size, though those over 0.2 eV had the right sign in 93% of pairs. The only three in oxides (Ga₂O₃ and ZnO) were all about 0.4 eV too shallow (34 to 71% of their depth). HSE06's gaps of GaN and AlN are 8% too narrow, and the other hybrids' 5 to 16% too wide. Oxides' gaps may be further off.", "relaxation_energies": "Missed. 20 were too large by 0.17 eV on average (53% of the measured mean), as an offset and not a factor, and the other hybrids' were larger still. In GaN about 0.07 eV of that comes from how the measured ones are defined. Changes within a host were good to 28%, and those over 0.1 eV had the right sign in 96% of pairs. Ten phonon energies were 37% too low, largely as they leave out the ions beyond the cell.", "light": "Missed. All 16 energies were too low, by 0.45 eV on average (17%; DD-r²SCAN's missed by 12% and HISS's by 11%) and by up to 1.3 in ZnO, though changes over 0.2 eV within a host all had the right sign. Ten widths in GaN were within 11% on average, but their order was unreliable.", "cross_sections": "Missed badly. 30 of 44 got a value. The 16 that release under three times their relaxation energy were off by a median factor of 10, and by up to 10⁵. The other 14 were off by a median factor of about 6,000, and by up to 10¹⁰ or more, nearly all too low, as were all 7 at attractive centres.", "barriers": "Missed. The cross-sections' own had a value for only 11, which missed by 0.02 eV on average, or as much as their size. Of the 16 classical barriers on the curves, 8 were under 0.1 eV, and the rest were 0.12 to 2.3 eV. So a high barrier or a small cross-section here doesn't show that the real capture is slow."}, "known_error": "A random sample, of 69 levels of 25 defects, was repeated in HSE06 in a cell about twice as large, at one k-point. In gaps over 2 eV the levels moved by 0.3% of the gap on average, the relaxation energies by 1.5% of their mean and the barriers by 5% of theirs. In narrower gaps those were 1.3%, 7% and 27%, the last mostly in a few cases. Cross-sections typically moved under twofold, but at worst by over 10⁵ (in Ge). By the later, fuller set of those repeats, about one in nine distances between the minima, and one in seven Huang–Rhys factors, moved by 10% or more. Searching 26 crossings in all coordinates changed their barriers by about 20% of their mean, and lowered 5 by over 0.1 eV. In a small cell, VASP's HSE06 repeated 172 sums of the two relaxation energies to 0.3% of their mean in the wider gaps, and to 0.5% in the narrower. In one more it ended in another electronic state, and was 55% higher. A barrier that rests on an extended curve is rough. Searching 61 defects again, with three times the random moves, found a lower state at 7 of their 183 stable charges (4%).", "definitions": "Q is the mass-weighted distance along the straight line from the higher charge's minimum (x = 0) to the lower's (x = 1). A charge's relaxation energy is its energy at the other's structure above its own minimum. Its phonon energy is from the cell's curvature along Q about that minimum, and its Huang–Rhys factor counts the phonons in its relaxation. A barrier on the curves is the least classical energy at which the two states meet, with the carrier at its band's edge. Tunnelling or a crossing off the line can make a real activation energy far lower, and a repulsive centre's field adds to it. Marcus's is (released − λ)²/4λ, for the mean relaxation energy λ, where the two are within twofold. A capture is inverted if it releases more than the final charge's relaxation energy. Light's energies are vertical ones, between the level and that band's edge. They're given where they lie in the gap and both charges keep the carrier on the defect, and don't show that it glows. A width is at half height, for a Gaussian. It takes one vibration along the line for all those in the cell, and so is narrower than they would give wherever soft and stiff ones both take part. A cross-section is for direct capture by many phonons alone, into one final structure, and is the coefficient over √(3kT/m), with the density-of-states mass. It leaves out capture through excited or hydrogen-like states, other vibrations, Auger capture and light, so a real one can be far larger. The carrier is taken to be in its band, though many oxides trap holes by themselves. A host's atom between the sites, with an empty site beside it, has sometimes just swung aside by about 1 Å, with its bonds whole. A small v is a vacancy.", "notes_with_values_in_HSE06_unless_they_name_another_method": ["Some of these results are doubtful; see the notes after them."], "band_gap_eV": {"HSE06": 3.02, "DD-r²SCAN": 4.08, "HISS": 4.04, "r²SCAN": 1.79}, "level_above_valence_band_eV": {"HSE06": 0.73, "DD-r²SCAN": 1.37, "HISS": 1.27, "r²SCAN": 0.26}, "distance_between_the_minima_u½Å": {"HSE06": 2.92, "DD-r²SCAN": 3.48, "HISS": 3.67, "r²SCAN": 0.93}, "longest_move_of_an_atom_Å": {"HSE06": 0.2, "DD-r²SCAN": 0.24, "HISS": 0.25, "r²SCAN": 0.05}, "part_of_each_relaxation_energy_from_ions_beyond_the_cell_eV": 0.26, "states": [{"charge": 0, "net_spin_μB": 2, "structure_in_HSE06": "One Zn lies on a 5-fold site of Ga, with 5 O at 1.93 to 2.48 Å. One Zn lies on a 5-fold site of Ga, with 5 O at 1.93 to 2.48 Å. Those two atoms are 3.53 Å apart.", "relaxation_is_a_rough_one_from_an_extended_curve_in": "r²SCAN", "relaxation_energy_eV": {"HSE06": 0.62, "DD-r²SCAN": 0.88, "HISS": 1.04, "r²SCAN": 0.35}, "phonon_energy_meV": {"HSE06": 22, "DD-r²SCAN": 23, "HISS": 24, "r²SCAN": 32}, "Huang_Rhys_factor": {"HSE06": 20.0, "DD-r²SCAN": 30.0, "HISS": 36.0, "r²SCAN": 6.4}}, {"charge": -1, "net_spin_μB": 1, "structure_in_HSE06": "One Zn lies on a 5-fold site of Ga, with 5 O at 1.99 to 2.12 Å. One Zn lies on a 5-fold site of Ga, with 4 O at 1.93 to 2.00 Å. Those two atoms are 3.30 Å apart.", "relaxation_energy_eV": {"HSE06": 0.84, "DD-r²SCAN": 1.14, "HISS": 1.28, "r²SCAN": 0.4}, "phonon_energy_meV": {"HSE06": 29, "DD-r²SCAN": 29, "HISS": 29, "r²SCAN": 37}, "Huang_Rhys_factor": {"HSE06": 24.0, "DD-r²SCAN": 34.0, "HISS": 39.0, "r²SCAN": 7.6}}], "electron_capture": {"reaction": "Zn_Ga–Zn_Ga(0) + e⁻ → Zn_Ga–Zn_Ga(-1)", "centre": "neutral", "energy_released_eV": {"HSE06": 2.29, "DD-r²SCAN": 2.71, "HISS": 2.77, "r²SCAN": 1.53}, "barrier_rests_on_an_extended_curve_in": "HSE06, DD-r²SCAN, HISS and r²SCAN", "barrier_on_the_curves_eV": {"DD-r²SCAN": "0.5 to 0.9, by where the extension begins"}, "Marcus's_barrier_eV": {"HSE06": 0.83, "DD-r²SCAN": 0.72, "HISS": 0.56, "r²SCAN": 0.89}, "emitted_light_eV": {"HSE06": 1.45, "DD-r²SCAN": 1.58, "HISS": 1.49, "r²SCAN": 1.13}, "its_width_at_0_K_eV": {"HSE06": 0.38, "HISS": 0.47, "r²SCAN": 0.37}, "absorbed_light_that_frees_the_carrier_eV": {"HSE06": 2.91, "DD-r²SCAN": 3.59, "HISS": 3.81}, "direct_multiphonon_cross_section_at_300_K_cm²": {"HSE06": 5.5e-24, "HISS": 8.3e-21, "r²SCAN": 1.1e-21}, "its_range_among_the_hybrids_in_decades": 3.2, "in_HSE06": {"coupling_eV_per_u½Å": 0.015, "coupling_taken_at": "Zn_Ga–Zn_Ga(-1)", "Sommerfeld_factor_at_300_K": 1.0, "coefficient_at_300_K_cm³_per_s": 1.3e-16, "cross_section_cm²": {"150 K": "under 1e-24", "450 K": 4.8e-23}, "its_activation_energy_near_300_K_eV": 0.11}}, "hole_capture": {"reaction": "Zn_Ga–Zn_Ga(-1) + h⁺ → Zn_Ga–Zn_Ga(0)", "centre": "attractive", "energy_released_eV": {"HSE06": 0.73, "DD-r²SCAN": 1.37, "HISS": 1.27, "r²SCAN": 0.26}, "barrier_rests_on_an_extended_curve_in": "HSE06, HISS and r²SCAN", "barrier_on_the_curves_eV": {"HSE06": 0.01, "HISS": 0.01, "r²SCAN": 0.01}, "Marcus's_barrier_eV": {"HSE06": 0.0, "DD-r²SCAN": 0.03, "HISS": 0.0, "r²SCAN": 0.01}, "emitted_light_eV": {"HSE06": 0.11, "DD-r²SCAN": 0.49, "HISS": 0.23}, "its_width_at_0_K_eV": {"DD-r²SCAN": 0.36}, "absorbed_light_that_frees_the_carrier_eV": {"HSE06": 1.57, "DD-r²SCAN": 2.51, "HISS": 2.55, "r²SCAN": 0.66}, "doubts_on_the_cross_section": "The coupling along the line is very weak, as it is where symmetry forbids it, so other vibrations, or a band just past the edge, may carry the capture. An attractive centre often captures much faster through its hydrogen-like states.", "direct_multiphonon_cross_section_at_300_K_cm²": {"HSE06": 4.1e-16, "DD-r²SCAN": 1.9e-17, "HISS": 4.6e-16, "r²SCAN": 4.9e-17}, "its_range_among_the_hybrids_in_decades": 1.4, "in_HSE06": {"coupling_eV_per_u½Å": 0.0008, "coupling_taken_at": "Zn_Ga–Zn_Ga(0)", "Sommerfeld_factor_at_300_K": 18.0, "coefficient_at_300_K_cm³_per_s": 3.3e-09, "cross_section_cm²": {"150 K": 8.2e-16, "450 K": 2.6e-16}, "its_activation_energy_near_300_K_eV": -0.03}}, "agreement_between_methods": {"the_level_lies": {"in the gap's lower half": "HSE06, DD-r²SCAN, HISS and r²SCAN"}, "the_lower_barrier_on_the_curves_is": {"the hole's": "HSE06, HISS and r²SCAN"}, "the_electron's_capture_is": {"inverted": "HSE06, DD-r²SCAN, HISS and r²SCAN"}, "the_hole's_capture_is": {"inverted": "HSE06, DD-r²SCAN and HISS", "not inverted": "r²SCAN"}, "range_of_λ_among_the_hybrids_as_percent_of_its_mean": 44}, "atoms_in_HSE06": {"orbital_that_takes_the_carrier": "By Löwdin's projections at x = 0.5 and one k-point, which can make like atoms differ, it has 52% on O7 (mostly p) and 7% on O8 (mostly p), and 2% on the half of the atoms that is furthest from the defect.", "bonds_and_near_distances_that_change_most_Å_from_0_to_-1": ["O7–Zn1 2.485 → 2.116", "O2–Zn1 1.930 → 2.033", "O7–Zn3 2.039 → 1.953", "Zn4–O7 2.040 → 1.954", "O7–Zn2 2.011 → 1.929", "O3–Zn2 1.950 → 1.997"], "columns": "atom | place at x = 0, in Å from the defect's middle | move to x = 1, in Å | moments at x = 0 and 1, in μB | Bader charges likewise", "nearest_atoms": ["Zn1 | -0.94 -0.54 1.39 | 0.01 0.00 -0.17 | 0.04 0.01 | 1.35 1.36", "Zn2 | 0.94 0.54 -1.39 | -0.10 -0.06 0.03 | 0.04 0.02 | 1.35 1.34", "O1 | 0.83 0.48 -3.32 | 0.02 0.01 0.00 | 0.04 0.00 | -1.30 -1.32", "O2 | -0.83 -0.48 3.32 | -0.01 -0.01 -0.06 | 0.04 0.01 | -1.30 -1.31", "O3 | 2.49 -0.54 -0.92 | 0.00 -0.01 -0.01 | 0.03 0.01 | -1.31 -1.32", "O4 | -2.49 0.54 0.92 | -0.07 0.04 0.07 | 0.03 0.00 | -1.31 -1.33", "O5 | -0.78 -2.42 0.91 | 0.00 -0.09 0.07 | 0.03 0.00 | -1.31 -1.33", "O6 | 0.78 2.42 -0.91 | -0.01 0.00 0.00 | 0.03 0.01 | -1.31 -1.32", "O7 | -0.79 -0.45 -1.08 | 0.00 0.00 0.20 | 0.78 0.06 | -0.82 -1.29", "O8 | 0.79 0.45 1.08 | 0.06 0.03 0.07 | 0.78 0.78 | -0.82 -0.82", "Zn3 | -2.57 0.52 -1.28 | 0.10 -0.05 0.04 | 0.01 0.00 | 1.36 1.35", "Zn4 | -0.84 -2.48 -1.28 | 0.01 0.11 0.04 | 0.01 0.00 | 1.36 1.35"]}, "curves_in_HSE06": {"columns": "x | Q in u½Å | the cell's energy in eV above its own minimum, of Zn_Ga–Zn_Ga(0) | of Zn_Ga–Zn_Ga(-1). Brackets mark a point that the curve leaves out, as one charge's electrons are changing their state there or before it, and a dash one that wasn't obtained.", "points": ["-2.09 | -6.09 | 2.604 | –", "-1.55 | -4.52 | 1.405 | (2.774)", "-1.04 | -3.03 | 0.612 | (1.765)", "-0.55 | -1.61 | 0.166 | 1.098", "0.00 | 0.00 | 0.000 | 0.578", "0.25 | 0.73 | 0.030 | 0.365", "0.50 | 1.46 | 0.111 | 0.178", "0.75 | 2.19 | 0.226 | 0.048", "1.00 | 2.92 | 0.361 | 0.000", "1.43 | 4.19 | (0.703) | 0.178", "1.78 | 5.19 | – | 0.646", "2.09 | 6.11 | – | 1.459", "2.38 | 6.95 | – | 2.676"]}, "host_crystal": {"primitive_cell_Å": ["6.6346 0.0248 0.0275", "-1.6479 2.8543 0.0000", "1.6985 0.9806 8.6074"], "supercell_matrix": [[-2, -3, 1], [0, 3, -1], [-1, -3, -1]], "nearest_image_Å": 13.2, "means_over_directions_in_r²SCAN": {"optical_permittivity": 4.05, "static_permittivity": 11.9, "mean_longitudinal_optical_phonon_meV": 70}, "masses_of_one_band_and_valley_in_HSE06": {"electron": {"density_of_states": 0.25, "harmonic_mean": 0.25}, "hole": {"density_of_states": 2.1, "harmonic_mean": 1.7}}}, "notes_on_the_results": {"notes_with_values_in_HSE06_unless_they_name_another_method": ["In HSE06 the carrier moves to other atoms on the way to the conduction band, and the curves follow it. Its first orbital might give a lower barrier.", "In DD-r²SCAN the range of the electron's barrier includes an extension from a point at which two orbitals seem to mix, which tends to be too high.", "In DD-r²SCAN the carrier moves to other atoms on the way to the valence band, and the curves follow it. Its first orbital might give a lower barrier.", "In DD-r²SCAN the carrier changes its orbital on the defect between the minima. The curves keep to one orbital, so barriers beyond that change are less sure.", "In HISS the curves leave out one or more points at or between the minima, from where the energy or slope breaks from their trend, so barriers beyond that are less sure."]}, "run_times": ["HSE06 relaxation and search for lower electronic states in our DFT code, 3 runs (168 atoms): 31 to 44 s each on one H100.", "HSE06 in our DFT code: both charges' relaxations, the points of both curves, and the searches for lower electronic states (168 atoms): 392 s on one H100.", "HSE06 relaxation of the perfect supercell, and band edges in the primitive cell, in our DFT code (168 atoms): 20 s on one H200.", "HSE06 electron–phonon couplings with the band edges in our DFT code (168 atoms): 217 s on one H100.", "DD-r²SCAN in our DFT code: both charges' relaxations, the points of both curves, and the searches for lower electronic states (168 atoms): 453 s on one H100.", "DD-r²SCAN relaxation of the perfect supercell, and band edges in the primitive cell, in our DFT code (168 atoms): 27 s on one H200.", "HISS in our DFT code: both charges' relaxations, the points of both curves, and the searches for lower electronic states (168 atoms): 411 s on one H100.", "HISS relaxation of the perfect supercell, and band edges in the primitive cell, in our DFT code (168 atoms): 41 s on one H200.", "r²SCAN in our DFT code: both charges' relaxations, the points of both curves, and the searches for lower electronic states (168 atoms): 1,578 s on 32 vCPUs (AMD EPYC 9755).", "r²SCAN relaxation of the perfect supercell, and band edges in the primitive cell, in our DFT code (168 atoms): 18 s on 32 vCPUs (AMD EPYC)."]}